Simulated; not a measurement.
{"formula": "Ta3Mo4", "space_group": "R-3m", "property": "electric field gradients and quadrupole couplings", "method": {"name": "r²SCAN", "program": "dft", "known_error": "In our tests on 74 crystals, 83 quadrupole couplings of various elements lay typically 10% from the measured ones, and within 25% four times in five, though small ones can be far off."}, "notes": ["Spin–orbit coupling is left out, which can move the gradients at and beside Ta. In our tests it moved some heavy elements' by next to nothing, and Bi's in Bi₂Se₃ by over half."], "caution": "Some of these results are doubtful; see the notes after them.", "structure": {"cell": {"a": 4.508, "c": 19.692}, "sites": [["Ta", "3a", 0, 0, 0], ["Ta", "6c", 0, 0, 0.4264], ["Mo", "6c", 0, 0, 0.1463], ["Mo", "6c", 0, 0, 0.2839]], "relaxed_in": "r²SCAN", "starting_structure": "a calculated one from the Alexandria database"}, "values": {"sites": null}, "ground_state": {"method": "r²SCAN", "program": "dft", "energy_above_hull_meV_per_atom": 0, "magnetic_order": "none"}, "notes_on_the_results": {"notes": ["The gradients are for atoms at rest. Vzz is the tensor's principal value of largest size, in 10²¹ V/m², and η its asymmetry. C_Q is the size of eQVzz/h, for ⁹⁵Mo, which has spin 5/2 and Q = −22 mb (Stone, IAEA, INDC(NDS)-0833, 2021). A site's number counts its element's sites in the structure's order. None is given as a value, since a gradient at Mo didn't settle.", "The gradient at Mo1 didn't settle, since its Vzz of about −0.05 changes by 0.21 on a coarser mesh of k-points.", "At Mo2, Vzz = −0.88 along c (along its bonds to Mo and Ta) and η = 0, so ⁹⁵Mo has C_Q = 0.470 MHz and its highest NQR line at 0.141 MHz. A coarser mesh of k-points changes it by 25%.", "By Löwdin's projections, Mo2's d orbitals hold 5.43 electrons, and dxy + dx²−y² − (dxz + dyz)/2 − dz² is +0.06, with z along the axis of Vzz. These counts move charge from anions to cations, so they compare only between sites with like neighbours, and to about 0.03 electron. A positive imbalance makes Vzz more positive, but uneven p orbitals, which aren't counted, often outweigh it.", "Vzz at other sites: Ta1 +1.39, Ta2 +1.67. Vzz at Ta is unsure, since it changes much with the k-points.", "At another element's site that isn't called unsure, a coarser mesh of k-points may change the gradient by up to a quarter, or by 0.04 × 10²¹ V/m² where it is small."]}, "run_times": {"this_property": ["r²SCAN single point with electric field gradients (7 atoms, 4,000 k-points): 9 s on 16 vCPUs (AMD EPYC).", "r²SCAN single point with electric field gradients (7 atoms, 1,568 k-points): 15 s on 4 vCPUs (AMD EPYC).", "r²SCAN single point (7 atoms, 864 k-points): 13 s on 4 vCPUs (AMD EPYC).", "Together these used 4.3 vCPU-minutes."]}}